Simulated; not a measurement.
{"formula": "KMn(HSO4)(SO4)·2H2O", "space_group": "P1", "property": "band gap", "method": {"name": "HSE06, without phonons or spin–orbit coupling", "program": "dft"}, "notes": ["The least direct gap is taken within one spin.", "Excitations within a partly filled d shell can absorb light far below this gap.", "Coordinates of k are in the reciprocal axes of the conventional cell.", "The remaining notes are on the crystal's structure and ground state.", "r²SCAN+U can choose the wrong magnetic order, or give one to a crystal that really has none."], "caution": "The crystal's structure or ground state is in some doubt; see the notes after the results.", "structure": {"cell": {"a": 4.677, "b": 5.859, "c": 8.265, "alpha": 103.19, "beta": 98.89, "gamma": 96.99}, "sites": [["K", "1a", 0.0295, 0.0015, -0.0044], ["Mn", "1a", 0.999, 0.0025, 0.508], ["H", "1a", 0.0525, 0.6509, 0.6802], ["H", "1a", 0.3633, 0.7015, 0.6342], ["H", "1a", 0.4886, 0.5287, 0.0168], ["H", "1a", 0.6192, 0.2829, 0.3918], ["H", "1a", 0.912, 0.3404, 0.3285], ["S", "1a", 0.3725, 0.6756, 0.2589], ["S", "1a", 0.6113, 0.3175, 0.7524], ["O", "1a", 0.1894, 0.7702, 0.6519], ["O", "1a", 0.2021, 0.8701, 0.2913], ["O", "1a", 0.1984, 0.4409, 0.2259], ["O", "1a", 0.3696, 0.2837, 0.6049], ["O", "1a", 0.4825, 0.6966, 0.0942], ["O", "1a", 0.492, 0.2989, 0.9067], ["O", "1a", 0.6277, 0.7089, 0.3949], ["O", "1a", 0.7868, 0.554, 0.7822], ["O", "1a", 0.7906, 0.1262, 0.7167], ["O", "1a", 0.7848, 0.2155, 0.3558]], "relaxed_in": "r²SCAN+U (U = 1.7 eV on Mn)", "starting_structure": "a calculated one from the Materials Project"}, "values": {"band_gap_eV": 5.76, "gap_type": "indirect", "valence_top_at": "zone-boundary point k = (0.5, 0, 0)", "conduction_bottom_at": "Γ", "least_direct_gap_eV": 5.82, "least_direct_gap_at": "Γ", "sizes_of_the_largest_moments_within_atomic_spheres_μB": {"Mn": 4.28}}, "ground_state": {"method": "r²SCAN+U", "program": "dft", "energy_above_hull_meV_per_atom": 3, "band_gap_eV": 4.65, "magnetic_order": "ferromagnetic", "kind_of_order_is_decided_in_this_method": false}, "notes_on_the_results": {"notes": ["Both edges belong to the majority spin.", "The remaining notes are on the crystal's structure and ground state.", "The magnetic order is undecided, since the lowest states are too close to rank with confidence.", "The gap depends on the order: in r²SCAN+U and on the same k-points, another state, with opposed spins and no net moment, has a gap that is 0.16 eV wider."], "on_the_method": {"known_error": "We have no test on such salts of divalent manganese, and in our tests on ten ionic halides without moments, to which it gave 4 to 6 eV, HSE06 was 1.1 to 2.6 eV narrower than the measured band gap."}}, "run_times": {"this_property": ["HSE06 single point with band energies (19 atoms, 24 k-points, bands at 4 k-points, spin-polarised): 29 s on 16 vCPUs (Intel Xeon)."]}}